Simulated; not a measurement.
{"formula": "Ca6MgAu2", "space_group": "Immm", "property": "orbital make-up of the electronic states", "method": {"name": "r²SCAN, with Löwdin's projections of the states", "program": "our DFT code", "known_error": "In our tests on 61 crystals, our DFT code and VASP agreed within 0.05 eV on a centre and 1 point on a share nine times in ten, but another choice of orbitals often changes a share by 10 to 60% of itself, and typically moves a centre by 0.1 eV, or by 0.3 for an early metal's d and 0.7 for a metal's p."}, "notes": ["Our DFT code projects the states on free atoms' orbitals, made orthogonal by Löwdin's method, and our own script averages over energy, so counts and shares are approximate.", "A shell's centre is the mean energy of the middle 80% of its filled states, over all its element's atoms, and its marks are the means around their 10% and 90% points. Its count includes its share of the bonds, so a formally empty shell has one too.", "Energies are from the Fermi level, and states are counted down to −12 eV. A shell may have gaps between its marks, so its centre is a mean and needn't be a level. Weight in a distant band can pull a mark far out, and the centre too.", "Densities of states are of both spins, and are converged to about 5%, except beside narrow peaks and in dips. Those at the Fermi level are averaged over about 0.1 eV, so beside a steep edge they take in its tail.", "The empty d shell of Ca is projected on for the shares, and not for the counts.", "The d shell of Ca is wide enough to take in part of the neighbours' states, so its weight at the Fermi level can be too high.", "These states are calculated without spin–orbit coupling, which would split Au 5d."], "caution": "Some of these results are doubtful; see the notes after them.", "structure": {"cell": {"a": 9.874, "b": 10.077, "c": 11.489}, "sites": [["Ca", "8l", 0, 0.1975, 0.2457], ["Ca", "8m", 0.3184, 0, 0.3429], ["Ca", "8n", 0.2963, 0.1794, 0], ["Mg", "2a", 0, 0, 0], ["Mg", "2c", 0.5, 0.5, 0], ["Au", "4g", 0, 0.2954, 0], ["Au", "4j", 0.5, 0, 0.1348]], "relaxed_in": "r²SCAN", "starting_structure": "a calculated one from the Alexandria database"}, "values": {"filled_shells": {"Au 5d": {"electrons_per_atom": 9.8, "centre_eV": -4.87, "lower_mark_eV": -5.2, "upper_mark_eV": -4.6}}, "states_at_the_fermi_level_per_eV_per_atom": 0.79, "mean_states_per_eV_per_atom_in_ranges_from_the_fermi_level": {"−1.5 to 0 eV": 0.51, "−0.3 to 0 eV": 0.72, "0 to 0.3 eV": 0.88, "0 to 1.5 eV": 0.89}, "shares_at_the_fermi_level_percent": {"Ca 3d": 54, "Au 5d": 1, "the rest": 45}, "states_at_the_fermi_level_per_eV_per_atom_of_its_element": {"Ca 3d": 0.64, "Au 5d": 0.035}}, "ground_state": {"method": "r²SCAN", "program": "our DFT code", "energy_above_hull_meV_per_atom": 22, "magnetic_order": "none"}, "notes_on_the_results": {"notes": ["Within 1.5 eV of the Fermi level the density of states, per eV and atom and averaged over about 0.1 eV, is highest (1.24) at +0.80 eV. It stays above half of that from −0.33 to +1.03 eV. Within 1.5 eV of the Fermi level it is lowest (0.24) at the lower end of that range.", "The rest of the states lies in shells that aren't named, such as most elements' outer s, or in no orbital, as between the atoms. At the Fermi level it is so large that the named shells are a poor description. Most metals' empty p shells aren't projected on, so their neighbours' counts and shares take in part of that weight."]}, "run_times": {"this_property": ["Our DFT code, r²SCAN single point with density of states, 2 runs (18 atoms, 5×5×5 k-mesh, 10×10×10 k-mesh for the density of states): 96 s to 2.4 min each on 16 vCPUs.", "Of these, the runs added for the analysis of the shells (methods run: r²SCAN) used 26 vCPU-minutes.", "Of these, the runs added for the analysis of the Fermi level (methods run: r²SCAN) used 38 vCPU-minutes.", "A calculation may also rest on runs that weren't added for it."]}}